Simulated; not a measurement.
{"formula": "NaIn5Se8", "space_group": "P-42m", "property": "Bader charges", "method": {"name": "r²SCAN+rVV10, with Bader's analysis of the density", "program": "our DFT code", "known_error": "In our tests on over 100 crystals, our DFT code's and VASP's mean charges of an element differed by 0.01 e in the median, and by about 0.3 e at most, in perchlorates, where our DFT code's match a calculation with all the electrons."}, "notes": ["Sites are numbered by element in the order of the structure's list, and are given only where an element's atoms differ by 0.05 e or more.", "A Bader charge is not an oxidation state: in a salt it's usually smaller, and in an alloy it also counts how the atoms share the space.", "Our own script averages the atoms' charges, and gives any maximum of the density on a bond between two like atoms of a non-metal or metalloid to those atoms."], "caution": "The crystal's structure or ground state is in some doubt; see the notes after the results.", "structure": {"cell": {"a": 5.786, "c": 12.484}, "sites": [["Na", "1a", 0, 0, 0], ["In", "1b", 0.5, 0.5, 0.5], ["In", "4m", 0, 0.5, 0.259], ["Se", "4n", 0.2252, 0.2252, 0.3941], ["Se", "4n", 0.2728, 0.2728, 0.862]], "relaxed_in": "r²SCAN+rVV10", "starting_structure": "a calculated one, made by putting other elements into a structure from the Materials Project or the Crystallography Open Database and relaxing it with the learned potential PET-OMat"}, "values": {"mean_charges_e": {"Na": 0.84, "In": 1.12, "Se": -0.81}, "charges_of_unlike_sites_e": {"Se1": -0.77, "Se2": -0.85}, "mean_basin_volumes_Å3": {"Na": 10.5, "In": 21.2, "Se": 37.7}}, "ground_state": {"method": "r²SCAN+rVV10", "program": "our DFT code", "energy_above_hull_meV_per_atom": 26, "magnetic_order": "none"}, "notes_on_the_results": {"notes": ["The remaining notes are on the crystal's structure and ground state.", "At its size, the gap in r²SCAN+rVV10 is typically 20 to 40% too narrow, by our tests, and can be under half the real one."]}, "run_times": {"this_property": ["Our DFT code, r²SCAN+rVV10 single point with Bader charges (14 atoms, 100 k-points): 27 s on 4 vCPUs (AMD EPYC)."]}}